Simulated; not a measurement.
{"formula": "Sr2AmSbO6", "space_group": "P2_1/c", "property": "Bader charges", "method": {"name": "r²SCAN, with Bader's analysis of the density", "program": "our DFT code", "known_error": "In our tests on over 100 crystals, our DFT code's and VASP's mean charges of an element differed by 0.01 e in the median, and by about 0.3 e at most, in perchlorates, where our DFT code's match a calculation with all the electrons."}, "notes": ["A Bader charge is not an oxidation state: in a salt it's usually smaller, and in an alloy it also counts how the atoms share the space.", "Our own script averages the atoms' charges, and gives any maximum of the density on a bond between two like atoms of a non-metal or metalloid to those atoms.", "The values leave out spin–orbit coupling.", "The remaining notes are on the crystal's structure and ground state.", "Nearly all the compounds of Am from which the hull is built are copies of like elements' compounds, so a missing competing phase is likelier than usual.", "A partly filled 5f shell has several states in r²SCAN, and a calculation can end in one that is up to 0.1 eV per atom above the lowest, with another gap and another ranking of the magnetic orders. In our tests against measurement, r²SCAN bound trivalent americium too weakly, by about 0.8 eV for each Am atom, and tetravalent by 0.4. So it can make americium divalent where it really isn't.", "The ground state's moments on americium are the spins alone, without the orbital moments that spin–orbit coupling brings. In trivalent americium, the usual kind, the orbital moment cancels the spin, so americium may really have no moment.", "r²SCAN puts the filled 5f levels of americium too high and the empty ones too low, so the real gap may be much wider than r²SCAN's, as it was by 1.5 to 2 eV in our tests of three dioxides.", "The ground state's two gaps alone don't show whether spin–orbit coupling has inverted the bands.", "With spin–orbit coupling a gap in r²SCAN is usually too narrow, unless the bands are inverted, so it needn't be nearer the real one than the gap without.", "r²SCAN can choose the wrong magnetic order, or give one to a crystal that really has none."], "structure": {"cell": {"a": 5.892, "b": 5.974, "c": 10.173, "beta": 124.91}, "sites": [["Sr", "4e", 0.2608, 0.0401, 0.7501], ["Am", "2a", 0, 0, 0], ["Sb", "2d", 0.5, 0, 0.5], ["O", "4e", 0.1806, 0.0339, 0.2701], ["O", "4e", 0.2728, 0.6937, 0.0427], ["O", "4e", 0.3658, 0.2292, 0.0534]], "relaxed_in": "r²SCAN", "starting_structure": "a guess, made by putting other elements into another crystal's structure, with its cell estimated from like compounds, by learned potentials and a fit to DFT's volumes"}, "values": {"mean_charges_e": {"Sr": 1.62, "Am": 2.05, "Sb": 3.02, "O": -1.38}, "mean_basin_volumes_Å3": {"Sr": 16.8, "Am": 17.2, "Sb": 9.0, "O": 14.5}}, "ground_state": {"method": "r²SCAN", "program": "our DFT code", "energy_above_hull_meV_per_atom": 0, "magnetic_order": "ferromagnetic"}, "run_times": {"this_property": ["Our DFT code, r²SCAN single point with Bader charges (20 atoms, 160 k-points, spin-polarised): 95 s on 16 vCPUs (Intel Xeon)."]}}